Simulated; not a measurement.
{"formula": "C6H8N6", "space_group": "C2/c", "property": "refractive index and optical absorption", "method": {"name": "r²SCAN+rVV10 by independent particles, moved to HSE06's gap, without excitons, local fields, phonons or spin–orbit coupling", "program": "dft", "known_error": "In our tests on three crystals of molecules or rare-gas atoms the refractive index was 6 to 9% too high, partly because their relaxed cells are denser than the measured ones."}, "notes": ["Local fields, which are strong in a molecule or a molecular ion, would lower the index most along its bonds, and can halve the birefringence.", "The onsets rest on HSE06's gap, which is too narrow in such crystals, and leave out excitons, which lower a real edge and so take back much of that error, or reverse it. In our two tests, that gap lay 0.3 and 0.4 eV above the measured edge of absorption.", "Coordinates of k are in the reciprocal axes of the conventional cell.", "The remaining notes are on the crystal's structure and ground state.", "In a crystal of molecules, the gap in r²SCAN+rVV10 was typically 35 to 45% narrower than by G₀W₀ in our tests."], "structure": {"cell": {"a": 14.903, "b": 6.801, "c": 6.8, "beta": 92.28}, "sites": [["C", "8f", 0.0453, 0.0212, 0.0356], ["C", "8f", 0.1054, 0.3298, 0.5781], ["C", "8f", 0.1638, 0.1634, 0.1357], ["H", "8f", 0.0544, 0.3758, 0.4695], ["H", "8f", 0.0889, 0.3853, 0.7228], ["H", "8f", 0.1715, 0.3822, 0.5395], ["H", "8f", 0.2115, 0.2766, 0.1801], ["N", "8f", 0.0794, 0.2005, 0.0672], ["N", "8f", 0.1084, 0.1163, 0.5828], ["N", "8f", 0.1844, 0.0258, 0.6479]], "relaxed_in": "r²SCAN+rVV10", "starting_structure": "a measured one from the Crystallography Open Database"}, "values": {"refractive_index_at_long_wavelengths": 1.78, "electronic_permittivity": 3.17, "refractive_index_at_589_nm": 1.83, "refractive_index_at_589_nm_by_polarisation": {"at 19° from c": 1.53, "along b": 1.87, "at 21° from a": 2.04}, "birefringence_at_long_wavelengths": 0.444, "birefringence_at_589_nm": 0.508, "abbe_number": 23, "onset_of_direct_absorption_at_1_per_μm_eV": 4.72, "onset_above_band_gap_eV": 0.12, "onset_of_direct_absorption_at_10_per_μm_eV": 4.72, "direct_absorption_at_589_nm_per_μm": 0, "efficiency_of_an_ideal_solar_cell_0.5_μm_thick_by_direct_absorption_percent": 0.0}, "ground_state": {"method": "r²SCAN+rVV10", "program": "dft", "energy_above_hull_meV_per_atom": 211, "magnetic_order": "none"}, "notes_on_the_results": {"notes": ["Every transition is moved up by 0.85 eV, which makes the least direct gap 4.72 eV, as in HSE06. The band gap in HSE06 is 4.60 eV, and without phonons nothing is absorbed between the two.", "The transition across r²SCAN+rVV10's least direct gap, at the zone-boundary point k = (0.5, 0.5, −0.5), is forbidden or nearly so: its Kane energy 2|p|²/m is under 0.01 eV. The first transition at that point whose mean Kane energy is 1 eV or more lies 0.05 eV higher. But absorption is strong just above that gap, so the transition across the least direct gap doesn't describe the edge.", "The polarisations' onsets lie close together: their spread, from where one reaches 1 per μm to where all do, is 0.01 eV.", "Up to 12 eV, the mean ε₂, smoothed by 0.1 eV, has 5 peaks, of which the lowest in energy and the most prominent are 7.0 at 4.9 eV, 3.4 at 6.3 eV, 1.8 at 7.3 eV and 1.7 at 8.4 eV.", "The remaining notes are on the crystal's structure and ground state.", "Its volume ends 5% smaller than in the measured structure from which it began. The calculation leaves out thermal and zero-point expansion."]}, "run_times": {"this_property": ["HSE06 single point with band energies (40 atoms, 18 k-points, bands at 5 k-points): 18 s on 16 vCPUs (AMD EPYC).", "r²SCAN+rVV10 single point with independent-particle optics (40 atoms, 48 k-points, 152 bands, k·p interpolation between the k-points): 24 s on 16 vCPUs (AMD EPYC).", "r²SCAN+rVV10 single point with independent-particle optics (40 atoms, 48 k-points, 1 k-point for the optics, 58 empty bands): 18 s on 16 vCPUs (AMD EPYC).", "Together these used 16 vCPU-minutes."]}}